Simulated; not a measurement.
{"formula": "K3NbTe2S2", "space_group": "Fmm2", "property": "refractive index and optical absorption", "method": {"name": "r²SCAN+rVV10 by independent particles, moved to HSE06's gap, without excitons, local fields, phonons or spin–orbit coupling", "program": "dft", "known_error": "In our tests on 54 crystals with direct gaps over 1.2 eV, it missed the refractive index measured below the gap by 3% on average, while Abbe numbers were about a quarter too high, and absorption near the edge was often only half the measured."}, "notes": ["If p, d or f levels of Te form a band edge, spin–orbit coupling mixes them, which can brighten a weak or forbidden transition, though not one that parity forbids, and can shrink the spread between polarisations.", "The onsets share the error of HSE06's gap. In our tests on 150 semiconductors to which it gave 1 to 4 eV, HSE06 missed the measured gap by 0.3 eV on average, and was up to about 1 eV too narrow in ionic ones.", "Coordinates of k are in the reciprocal axes of the conventional cell.", "The remaining notes are on the crystal's structure and ground state.", "The gap in r²SCAN+rVV10 is typically 20 to 30% too narrow, by our tests."], "caution": "Some of these results are doubtful; see the notes after them.", "structure": {"cell": {"a": 10.704, "b": 12.01, "c": 8.45}, "sites": [["K", "4a", 0, 0, 0], ["K", "8b", 0.25, 0.25, 0.1053], ["Nb", "4a", 0, 0, 0.5282], ["Te", "8c", 0, 0.1841, 0.3524], ["S", "8d", 0.171, 0, 0.6828]], "relaxed_in": "r²SCAN+rVV10", "starting_structure": "a calculated one, made by putting other elements into a structure from the Materials Project or the Crystallography Open Database and relaxing it with the learned potential PET-OMat"}, "values": {"refractive_index_at_long_wavelengths": 2.27, "electronic_permittivity": 5.15, "refractive_index_at_589_nm": 2.67, "refractive_index_at_589_nm_by_polarisation": {"along a": 2.4, "along b": 3.05, "along c": 2.53}, "birefringence_at_long_wavelengths": 0.172, "birefringence_at_589_nm": 0.649, "abbe_number": null, "onset_of_direct_absorption_at_1_per_μm_eV": 2.07, "onset_above_band_gap_eV": 0.02, "onset_of_direct_absorption_at_10_per_μm_eV": 2.69, "direct_absorption_at_589_nm_per_μm": 1.8, "efficiency_of_an_ideal_solar_cell_0.5_μm_thick_by_direct_absorption_percent": 20.9}, "ground_state": {"method": "r²SCAN+rVV10", "program": "dft", "energy_above_hull_meV_per_atom": 55, "magnetic_order": "none"}, "notes_on_the_results": {"notes": ["Every transition is moved up by 0.45 eV, which makes the least direct gap 2.04 eV, as in HSE06. That is also its band gap.", "The transition across r²SCAN+rVV10's least direct gap, at the zone-boundary point k = (0, 0, 1), is weak: its Kane energy 2|p|²/m is 0.84 eV, as a mean over polarisations (0.00 along a, 2.5 along b and 0.00 along c). The first transition at that point whose mean Kane energy is 1 eV or more lies 2.18 eV higher.", "Some polarisation reaches 1 per μm at 2.04 eV, and at 2.45 eV all of them do, a spread of 0.41 eV. By axis, it is first reached at 2.44 eV along a, 2.04 eV along b and 2.45 eV along c.", "Up to 9 eV, the mean ε₂, smoothed by 0.1 eV, has peaks of 5.0 at 3.1 eV, 5.9 at 4.9 eV, 5.5 at 6.3 eV and 3.9 at 8.1 eV.", "Light of 589 nm lies above the direct gap, so the index there is the real part of a complex one, which we haven't tested and which can change fast with the wavelength. The mean index rises by 0.2259 from 656 to 486 nm, for an Abbe number of 7.4, which doesn't count, since the crystal absorbs at or near those wavelengths.", "Sunlight (AM1.5G) offers 13.6 mA/cm² above the band gap of 2.04 eV, of which a film 500 nm thick on a mirror, with no reflection at its front, absorbs 13.0. With only the radiative loss of a perfect absorber with that gap, a film's efficiency would be 20.9%.", "Spin–orbit coupling, which is left out, narrows the least direct gap by 0.07 eV, and may move the onsets by as much."]}, "run_times": {"this_property": ["HSE06 single point with band energies (8 atoms, 45 k-points, bands at 3 k-points): 31 s on 16 vCPUs (Intel Xeon).", "r²SCAN+rVV10 single point with independent-particle optics (8 atoms, 4×4×4 k-mesh, 94 bands, k·p interpolation between the k-points): 54 s on 4 vCPUs (Intel Xeon).", "r²SCAN+rVV10 single point with independent-particle optics (8 atoms, 4×4×4 k-mesh, 1 k-point for the optics, 22 empty bands): 39 s on 4 vCPUs (Intel Xeon).", "Together these used 14 vCPU-minutes."]}}